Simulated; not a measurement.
{"formula": "Ti8C4ON3", "space_group": "R-3m", "property": "electric field gradients and quadrupole couplings", "method": {"name": "r²SCAN", "program": "dft", "known_error": "In our tests on 74 crystals, 83 quadrupole couplings of various elements lay typically 10% from the measured ones, and within 25% four times in five, though small ones can be far off."}, "notes": ["The gradients are for atoms at rest. Vzz is the tensor's principal value of largest size. A coupling is the size of eQVzz/h, for the isotope's tabulated quadrupole moment Q (Stone, IAEA, INDC(NDS)-0833, 2021). A site's number counts its element's sites in the structure's order."], "caution": "Some of these results are doubtful; see the notes after them.", "values": {"sites": {"Ti1": {"Vzz_1e21_V_per_m2": 0.09, "asymmetry": 0.0, "isotope": "49Ti", "quadrupole_coupling_size_MHz": 0.552, "highest_NQR_line_MHz": 0.118}, "Ti2": {"Vzz_1e21_V_per_m2": 2.34, "asymmetry": 0.02, "isotope": "49Ti", "quadrupole_coupling_size_MHz": 14.0, "highest_NQR_line_MHz": 3.0}, "C1": {"Vzz_1e21_V_per_m2": 0.04, "asymmetry": 0.0}, "C2": {"Vzz_1e21_V_per_m2": -0.11, "asymmetry": 0.27}, "O": {"Vzz_1e21_V_per_m2": -0.44, "asymmetry": 0.0, "isotope": "17O", "quadrupole_coupling_size_MHz": 0.27, "highest_NQR_line_MHz": 0.081}, "N": {"Vzz_1e21_V_per_m2": -0.3, "asymmetry": 0.54, "Vzz_axis": "at 73° to its shortest bond (to Ti)", "isotope": "14N", "quadrupole_coupling_size_MHz": 0.15, "highest_NQR_line_MHz": 0.133}}}, "structure": {"cell": {"a": 6.046, "c": 14.905}, "sites": [["Ti", "6c", 0, 0, 0.2507], ["Ti", "18h", 0.1634, 0.8366, 0.0805], ["C", "3a", 0, 0, 0], ["C", "9e", 0.5, 0, 0], ["O", "3b", 0, 0, 0.5], ["N", "9d", 0.5, 0, 0.5]], "relaxed_in": "r²SCAN", "starting_structure": "a calculated one from the Alexandria database"}, "ground_state": {"method": "r²SCAN", "program": "dft", "energy_above_hull_meV_per_atom": 8, "magnetic_order": "none"}, "notes_on_the_results": {"notes": ["At N, a coarser mesh of k-points changes the gradient by 9%.", "By Löwdin's projections, N's p orbital along the axis of Vzz holds 1.43 electrons, and the two across it 1.44 each on average. These counts move charge from anions to cations, so they compare only between sites with like neighbours, and to about 0.03 electron. In our tests an imbalance of under 0.2 electron followed the gradient poorly.", "At Ti1, Ti2, C1, C2 and O, a coarser mesh of k-points may change the gradient by up to a quarter, or by 0.04 × 10²¹ V/m² where it is small."]}, "run_times": {"this_property": ["r²SCAN single point with electric field gradients (16 atoms, 11×11×11 k-mesh): 12 s on 16 vCPUs (AMD EPYC).", "r²SCAN single point with electric field gradients (16 atoms, 8×8×8 k-mesh): 21 s on 4 vCPUs (AMD EPYC).", "r²SCAN single point (16 atoms, 11×11×11 k-mesh): 15 s on 16 vCPUs (AMD EPYC).", "Together these used 8.6 vCPU-minutes."]}}